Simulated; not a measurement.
{"formula": "Tl3ScSb2Se6", "space_group": "C2/m", "property": "orbital make-up of the electronic states", "method": {"name": "r²SCAN+rVV10, with Löwdin's projections of the states", "program": "our DFT code", "known_error": "In our tests on 61 crystals, our DFT code and VASP agreed within 0.05 eV on a centre and 1 point on a share nine times in ten, but another choice of orbitals often changes a share by 10 to 60% of itself, and typically moves a centre by 0.1 eV, or by 0.3 for an early metal's d and 0.7 for a metal's p."}, "notes": ["Our DFT code projects the states on free atoms' orbitals, made orthogonal by Löwdin's method, and our own script averages over energy, so counts and shares are approximate.", "A shell's centre is the mean energy of the middle 80% of its filled states, over all its element's atoms, and its marks are the means around their 10% and 90% points. Its count includes its share of the bonds, so a formally empty shell has one too.", "Energies are from the valence-band top, and states are counted down to −17 eV. A shell may have gaps between its marks, so its centre is a mean and needn't be a level. Weight in a distant band can pull a mark far out, and the centre too.", "The shares of the highest filled and the lowest empty state are means over any states that are degenerate with them. Those within 0.3 eV can differ, since a flatter band nearby can outweigh that state.", "The rest of the states lies in shells that aren't named, such as most elements' outer s, or in no orbital, as between the atoms. Most metals' empty p shells aren't projected on, so their neighbours' counts and shares take in part of that weight.", "The d shell of Sc is wide enough to take in part of the neighbours' states, so its weight in the filled states can be too high.", "These states are calculated without spin–orbit coupling, which would split Sb 5p, Se 4p and Tl 6p.", "The remaining notes are on the crystal's structure and ground state.", "Without spin–orbit coupling, a narrow gap in r²SCAN+rVV10 of a compound of Sb, Te, Hg or Tl can be too wide as well as too narrow.", "With spin–orbit coupling a gap in r²SCAN+rVV10 is usually too narrow, so it needn't be nearer the real one than the gap without."], "values": {"filled_shells": {"Tl 6s": {"electrons_per_atom": 1.9, "centre_eV": -4.93, "lower_mark_eV": -6.3, "upper_mark_eV": -1.2}, "Tl 6p": {"electrons_per_atom": 1.0, "centre_eV": null, "lower_mark_eV": null, "upper_mark_eV": -1.3}, "Sc 3d": {"electrons_per_atom": 1.6, "centre_eV": null, "lower_mark_eV": null, "upper_mark_eV": -0.6}, "Sb 5s": {"electrons_per_atom": 1.9, "centre_eV": -8.32, "lower_mark_eV": -12.5, "upper_mark_eV": -0.8}, "Sb 5p": {"electrons_per_atom": 2.4, "centre_eV": null, "lower_mark_eV": null, "upper_mark_eV": -2.4}, "Se 4p": {"electrons_per_atom": 4.6, "centre_eV": -2.69, "lower_mark_eV": -5.5, "upper_mark_eV": -0.9}}, "shares_within_0.3_eV_of_the_valence_band_top_percent": {"Se 4p": 67, "Tl 6s": 12, "Sb 5s": 8, "Sc 3d": 4, "Sb 5p": 3, "Tl 6p": 2, "the rest": 3}, "shares_within_0.3_eV_of_the_conduction_band_bottom_percent": {"Tl 6p": 52, "Sb 5p": 20, "Se 4p": 10, "Sc 3d": 2, "Tl 6s": 1, "the rest": 15}, "shares_of_the_highest_filled_state_percent": {"Se 4p": 67, "Tl 6s": 17, "Sb 5p": 11, "Tl 6p": 1, "the rest": 4}, "shares_of_the_lowest_empty_state_percent": {"Tl 6p": 54, "Sb 5p": 21, "Se 4p": 9, "the rest": 16}}, "structure": {"cell": {"a": 7.092, "b": 12.274, "c": 7.919, "beta": 107.35}, "sites": [["Tl", "2a", 0, 0, 0], ["Tl", "4g", 0, 0.3309, 0], ["Sc", "2d", 0, 0.5, 0.5], ["Sb", "4h", 0, 0.1665, 0.5], ["Se", "4i", 0.2491, 0, 0.7058], ["Se", "8j", 0.2277, 0.3401, 0.7041]], "relaxed_in": "r²SCAN+rVV10", "starting_structure": "a calculated one from the Alexandria database"}, "ground_state": {"method": "r²SCAN+rVV10", "program": "our DFT code", "energy_above_hull_meV_per_atom": 1, "magnetic_order": "none"}, "notes_on_the_results": {"notes": ["Part of Tl 6p lies far down, among the s bands, which pull its lower mark down to −13.2 eV, and can pull its centre too, which comes out at −4.94 eV, so neither is given as a value.", "Part of Sc 3d lies far down, among the s bands, which pull its lower mark down to −8.8 eV, and can pull its centre too, which comes out at −2.47 eV, so neither is given as a value.", "Part of Sb 5p lies far down, among the s bands, which pull its lower mark down to −11.2 eV, and can pull its centre too, which comes out at −4.45 eV, so neither is given as a value."]}, "run_times": {"this_property": ["Our DFT code, r²SCAN+rVV10 single point with density of states (12 atoms, 100 k-points, 800-point k-mesh for the density of states): 91 s on 16 vCPUs (Intel Xeon)."]}}